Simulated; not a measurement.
{"stack_from_the_bottom_up": "MoSi2(110) | about 10 Å of melt-quenched TiN | MoSi2(110)", "subject": "The electrical resistance and the adhesion of a thin melt-quenched film between two conductors, as at the floor of a via in a chip's wiring.", "series": ["Conductors on both sides of about 10 Å of melt-quenched TiN (what changes is the conductor)", "Films of melt-quenched TiN between two crystals of MoSi2(110) (what changes is the film's thickness)", "Liners between two crystals of MoSi2(110) (what changes is the liner, which is one sheet, a film of about 1 nm, or a few such films)"], "method": {"structure": "Plane-wave PAW r²SCAN in our DFT code, at 0 K, with a smooth cutoff centred on 510 eV and no spin–orbit coupling. The slab has 230 atoms and 89 Å², with vacuum beyond it and a dipole correction. Its crystals share one plane lattice, at which each bulk was relaxed along the normal. Each lead's outer planes keep that bulk's spacing, and the upper ones move as one block. The rest was relaxed with 10 k-points in the plane and 0.2 eV of Gaussian smearing, without spin.", "search": "The film's atoms were placed at random and heated to 4750 K between frozen leads, at a chosen density, on the learned potential PET-MAD-XS. It was cooled at once or within up to 7 ps (with every mass set to 40 u), and then briefly warmed to 700 K with the leads and its thickness free. Of 45 such quenches, PET-MAD picked the lowest that kept both leads whole and were nowhere much ordered, or else the least ordered. r²SCAN relaxed 3, which can order one further, and its lowest is given. So they're small samples of a very fast quench, chosen against order, and neither the film's lowest form nor a deposited film.", "resistance": "Landauer transmission at zero bias between two semi-infinite perfect crystals, from plane-wave PAW DFT in our DFT code, in r²SCAN, PBEsol and LAK (the meta-GGA of Lebeda, Aschebrock and Kümmel), all on one structure. The junction's potential comes from a slab of 380 atoms, with about 15 Å or more of each crystal, k-points that span 38 Å or more, a Gaussian smearing of 0.1 eV and no search for lower electronic states. Each crystal's potential comes from a bulk run of its own. The plane waves fade out smoothly around 510 eV in r²SCAN, 480 eV in PBEsol and 570 eV in LAK. The conductance per area, G, is averaged over the electrons' energies at 300 K, with the atoms at rest, and is summed over 58 inequivalent k-points in r²SCAN, on a fixed mesh of 14×8. With G₁ and G₂ the perfect crystals' ballistic conductances, the specific resistance is 1/G − (1/G₁ + 1/G₂)/2, a formula that takes the arriving electrons' directions to be randomised. 1 fΩ m² is 10⁻¹⁵ Ω m².", "adhesion": "The stack is parted at the weakest rigid cut that was found, which may run through the film, along one of its faces or just inside a lead. The rigid work of separation leaves each half's atoms as they were. The potentials ranked 74 partings, and r²SCAN their best. The relaxed work is the same cut's, and is lowered by any energy that the quenched film frees by rearranging, so that cut or another may relax to much less. The whole film is also parted rigidly from each lead, which strips off any of its light atoms that have bonded to that lead, and can leave one with no neighbour. Each half keeps the stack's plane lattice, and for the relaxed work was shaken and relaxed by r²SCAN, with no search for reconstructions. The energies are single points with 20 k-points and 0.15 eV of smearing, extrapolated to none, each with a search for lower electronic states, which tries other magnetic orders in r²SCAN only. PBEsol and RPBE use r²SCAN's structures, scaled evenly to their own mean volume of the two leads."}, "checks_and_errors": {"resistance": "This method missed its lab check. On sharp joins of 27 pairs of elemental metals, the main method differed from the resistances measured in cold, mostly sputtered multilayers by a factor of 1.8 on average, with 16 too high, and several off by over threefold. A magnet counted by a quarter of the sum of its two spins' resistances. Without the 4 pairs that mix most in those samples the mean factor was 1.6. Where two pairs' measurements differ by over 75%, it ordered them rightly 83% of the time. Through a layer of h-BN it was many orders of magnitude under the one measurement, whose transferred sheet may not have been in clean contact. We found no usable measurement for a conducting liner, a residue or a compound's join. As a second code, SIESTA with TBtrans repeated 88 of our smaller junctions in PBEsol, on the same structures and by the same formula. Of those, 53 had a liner or residue, and 81 were drawn at random. It gave no result on 2 more. It hadn't finished 2 more. Our DFT code's whole resistance differed from SIESTA's by a median 1.9%, and by at most 17%.", "adhesion": "Works of adhesion missed our lab check, on 12 similar pairs, nearly all with Cu. Clean cells at 0 K differed from the measurements, most of which were made hot, by 99% of their size on average (10 too high).", "our_tests_of_these_stacks": "In 12 stacks without a quenched film, longer leads with refined k-points moved the resistance by under 4%, but by 9% through graphene, and in eight denser k-points moved the work by under 1%. The other samples show how much the arrangement matters. No wider repeat or slower quench was tried.", "limits": "Each sample is one small periodic patch, whose atoms are at rest. Semilocal functionals can make an oxide or a nitride conduct too well."}, "layers_in_r²SCAN": {"lower MoSi2": {"crystal": "C11b", "surface_cells": 5, "principal_strains_in_the_plane_percent": [0.0, 0.0], "strain_along_the_normal_percent": 0.0}, "TiN": {"atoms": {"Ti": 40, "N": 40}, "atoms_per_nm2": 90.4, "range_of_their_heights_A": 9.35}, "upper MoSi2": {"crystal": "C11b", "surface_cells": 5, "principal_strains_in_the_plane_percent": [0.0, 0.0], "strain_along_the_normal_percent": 0.0, "least_angle_between_its_closest_rows_and_those_of_the_crystal_below_deg": 0}}, "resistance": {"by_method": {"r²SCAN": {"specific_resistance_fOhm_m2": 18.8, "conductance_per_fOhm_m2": 0.03624, "perfect_crystal's_ballistic_conductance_per_fOhm_m2": 0.114, "percent_of_channels_reflected": 68.2, "change_in_the_resistance_on_every_other_k_point_percent": -0.9}, "PBEsol": {"specific_resistance_fOhm_m2": 18.7, "conductance_per_fOhm_m2": 0.03718, "perfect_crystal's_ballistic_conductance_per_fOhm_m2": 0.122, "percent_of_channels_reflected": 69.6, "change_in_the_resistance_on_every_other_k_point_percent": -5.0}, "LAK": {"specific_resistance_fOhm_m2": 20.5, "conductance_per_fOhm_m2": 0.0333, "perfect_crystal's_ballistic_conductance_per_fOhm_m2": 0.105, "percent_of_channels_reflected": 68.3, "change_in_the_resistance_on_every_other_k_point_percent": 1.5}}, "range_across_methods_as_percent_of_their_mean": 9.2, "what_it_adds_to_a_via_of_10_by_10_nm_in_r²SCAN_ohm": 188}, "adhesion": {"the weakest cut": {"rigid_work_of_separation_J_m2": {"r²SCAN": 2.63, "PBEsol": 2.95, "RPBE": 2.22}, "relaxed_work_of_separation_J_m2": {"r²SCAN": 1.45, "PBEsol": 1.75, "RPBE": 1.02}, "where": "The cut parts the whole film cleanly from the upper lead.", "work_functions_of_the_relaxed_faces_in_r²SCAN_eV": {"lower half": 3.09, "upper half": 4.13}}, "lower MoSi2 | TiN": {"rigid_work_of_parting_the_whole_film_from_that_lead_J_m2": {"r²SCAN": 3.5, "PBEsol": 3.76, "RPBE": 2.93}}, "TiN | upper MoSi2": {"rigid_work_of_parting_the_whole_film_from_that_lead_J_m2": {"r²SCAN": 2.63, "PBEsol": 2.95, "RPBE": 2.22}}}, "other_samples": [{"r²SCAN_energy_over_the_given_form_J_m2": 0.154, "r²SCAN_specific_resistance_fOhm_m2": 18.7, "doubts": ["Some of these results are doubtful; see the notes after them."], "r²SCAN_rigid_work_of_separation_J_m2": 3.22, "r²SCAN_relaxed_work_of_separation_J_m2": 1.81, "notes": ["The film is disordered, apart from any layering.", "The cut parts the whole film cleanly from the upper lead.", "As the halves relaxed, 6 of the film's 80 atoms moved by over 0.5 Å, and the furthest went 1.4 Å."], "notes_on_the_results": {"doubts": ["In r²SCAN: a crystal has few channels. "]}}, {"r²SCAN_energy_over_the_given_form_J_m2": 0.411, "r²SCAN_specific_resistance_fOhm_m2": 23.6, "doubts": ["Some of these results are doubtful; see the notes after them."], "r²SCAN_rigid_work_of_separation_J_m2": 3.18, "r²SCAN_relaxed_work_of_separation_J_m2": 2.28, "notes": ["The film is disordered, apart from any layering.", "The cut parts the whole film cleanly from the upper lead.", "As the halves relaxed, 2 of the film's 80 atoms moved by over 0.5 Å, and the furthest went 0.6 Å."], "notes_on_the_results": {"doubts": ["In r²SCAN: a crystal has few channels. "]}}], "with_copper_for_comparison": {"Cu(111) | about 10 Å of melt-quenched TiN | Cu(111)": {"specific_resistance_fOhm_m2": {"r²SCAN": 4.5, "PBEsol": 4.15, "LAK": 4.62}, "rigid_work_of_separation_J_m2": {"r²SCAN": 2.14, "PBEsol": 2.34, "RPBE": 1.53}, "notes": ["The cut parts the whole film cleanly from the lower lead."]}}, "bonds_and_charges_in_r²SCAN": {"TiN": {"its_atoms": {"N": {"atoms": 40, "mean_bader_charge_e": -1.69}, "Ti": {"atoms": 40, "mean_bader_charge_e": 1.73}}, "their_neighbours": {"N-N": {"shortest_A": 2.42}, "N-Si": {"shortest_A": 1.82, "within_2.18_A": {"for_each_atom": 0.1, "mean_A": 1.91}}, "N-Ti": {"shortest_A": 1.88, "within_2.59_A": {"for_each_atom": 4.6, "mean_A": 2.08}}, "N-Mo": {"shortest_A": 2.15, "within_2.59_A": {"for_each_atom": 0.2, "mean_A": 2.24}}, "Ti-N": {"shortest_A": 1.88, "within_2.59_A": {"for_each_atom": 4.6, "mean_A": 2.08}}, "Ti-Si": {"shortest_A": 2.45, "within_3.07_A": {"for_each_atom": 0.6, "mean_A": 2.69}}, "Ti-Ti": {"shortest_A": 2.6, "within_3.48_A": {"for_each_atom": 7.4, "mean_A": 3.0}}, "Ti-Mo": {"shortest_A": 2.84, "within_3.48_A": {"for_each_atom": 0.7, "mean_A": 3.16}}}, "the_leads'_atoms_that_it_touches_beyond_that_range": {"Si": {"atoms": 19, "mean_bader_charge_e": -0.19}, "Mo": {"atoms": 10, "mean_bader_charge_e": 0.22}}}, "the leads' deeper relaxed planes": {"lower MoSi2": {"Si": {"atoms": 20, "mean_bader_charge_e": -0.08}, "Mo": {"atoms": 10, "mean_bader_charge_e": 0.16}}, "upper MoSi2": {"Mo": {"atoms": 10, "mean_bader_charge_e": 0.16}, "Si": {"atoms": 20, "mean_bader_charge_e": -0.08}}}, "net_bader_charge_e_per_nm2": {"lower MoSi2": -0.1, "TiN": 1.9, "upper MoSi2": -1.7}}, "notes": ["The film is disordered, apart from any layering: in its most ordered slice of 16 heavy atoms, the strongest Bragg peak off the normal has 0.80 of a lattice's amplitude, against 0.70 for random places.", "Of its 40 N atoms, the lower lead bonds to 5 and the upper to 3.", "As the halves relaxed, 16 of the film's 80 atoms moved by over 0.5 Å, and the furthest went 1.8 Å.", "In r²SCAN, PBEsol and LAK: a crystal has few channels. ", "r²SCAN found moments of up to 1.3 μB in the rigid lower half, counting the slab's far faces.", "PBEsol found moments of up to 1.1 μB in the rigid lower half, counting the slab's far faces.", "RPBE found moments of up to 1.2 μB in the rigid lower half, counting the slab's far faces."], "structure": {"about": "The relaxed slab. Its first 30 atoms and its next 30 are perfect crystal, which the lower and the upper lead continue.", "cell_A": [[7.8366, 0.0, 0.0], [-3.8877, 11.2934, 0.0], [0.0, 0.0, 44.0]], "atoms_A": [["Si", 1.32, 2.245, 8.764], ["Si", 5.244, 4.504, 8.764], ["Si", 1.332, 6.763, 8.764], ["Si", -2.58, 9.021, 8.764], ["Si", 1.344, 11.28, 8.764], ["Si", 2.617, 4.531, 8.764], ["Si", -1.295, 6.789, 8.764], ["Si", 2.629, 9.048, 8.764], ["Si", 2.605, 0.013, 8.764], ["Si", 6.529, 2.272, 8.764], ["Mo", 0.012, 4.517, 8.764], ["Mo", 3.937, 6.776, 8.764], ["Mo", 0.025, 9.035, 8.764], ["Mo", 0.0, 0.0, 8.764], ["Mo", 3.924, 2.259, 8.764], ["Si", 3.282, 3.375, 6.5], ["Si", -0.63, 5.633, 6.5], ["Si", 3.294, 7.892, 6.5], ["Si", -0.618, 10.151, 6.5], ["Si", 7.194, 1.116, 6.5], ["Si", 4.579, 5.66, 6.5], ["Si", 0.667, 7.919, 6.5], ["Si", -3.245, 10.177, 6.5], ["Si", 4.567, 1.143, 6.5], ["Si", 0.655, 3.401, 6.5], ["Mo", 1.974, 5.647, 6.5], ["Mo", -1.938, 7.905, 6.5], ["Mo", 1.987, 10.164, 6.5], ["Mo", 1.962, 1.129, 6.5], ["Mo", 5.887, 3.388, 6.5], ["Mo", -0.082, 1.088, 34.933], ["Mo", 3.842, 3.347, 34.933], ["Mo", -0.07, 5.606, 34.933], ["Mo", 3.855, 7.864, 34.933], ["Mo", -0.057, 10.123, 34.933], ["Si", 2.523, 1.102, 34.933], ["Si", 6.447, 3.36, 34.933], ["Si", 2.535, 5.619, 34.933], ["Si", -1.377, 7.878, 34.933], ["Si", 2.547, 10.136, 34.933], ["Si", -2.662, 10.11, 34.933], ["Si", 5.15, 1.075, 34.933], ["Si", 1.238, 3.334, 34.933], ["Si", 5.162, 5.592, 34.933], ["Si", 1.25, 7.851, 34.933], ["Mo", 1.905, 11.252, 37.197], ["Mo", 1.88, 2.218, 37.197], ["Mo", 5.805, 4.476, 37.197], ["Mo", 1.893, 6.735, 37.197], ["Mo", -2.02, 8.994, 37.197], ["Si", -3.327, 11.266, 37.197], ["Si", 4.485, 2.231, 37.197], ["Si", 0.573, 4.49, 37.197], ["Si", 4.497, 6.748, 37.197], ["Si", 0.585, 9.007, 37.197], ["Si", 3.212, 8.98, 37.197], ["Si", -0.7, 11.239, 37.197], ["Si", -0.724, 2.204, 37.197], ["Si", 3.2, 4.463, 37.197], ["Si", -0.712, 6.722, 37.197], ["Si", -0.587, 9.995, 15.513], ["Si", 7.279, 1.197, 15.633], ["Si", 3.246, 3.388, 15.619], ["Si", -0.581, 5.726, 15.2], ["Si", 3.108, 7.836, 15.471], ["Si", 4.716, 1.235, 15.537], ["Si", 0.677, 3.424, 15.466], ["Si", 4.506, 5.665, 15.481], ["Si", 0.662, 7.905, 16.087], ["Si", -3.19, 10.073, 15.584], ["Mo", 2.0, 1.087, 15.606], ["Mo", 5.938, 3.539, 15.537], ["Mo", 1.887, 5.61, 15.408], ["Mo", -1.873, 7.855, 15.547], ["Mo", 2.037, 10.151, 15.673], ["Si", 1.363, 11.272, 13.38], ["Si", 1.333, 2.24, 13.296], ["Si", 5.232, 4.514, 13.243], ["Si", 1.304, 6.777, 13.284], ["Si", -2.583, 9.019, 13.331], ["Si", 6.54, 2.269, 13.317], ["Si", 2.605, 4.515, 13.279], ["Si", -1.313, 6.841, 13.22], ["Si", 2.608, 9.067, 13.334], ["Si", 2.626, 0.009, 13.347], ["Mo", 3.943, 2.275, 13.329], ["Mo", -0.014, 4.482, 13.198], ["Mo", 3.927, 6.783, 13.28], ["Mo", 0.019, 9.055, 13.251], ["Mo", 0.011, 0.005, 13.351], ["Si", 7.196, 1.111, 11.046], ["Si", 3.284, 3.373, 11.021], ["Si", -0.636, 5.638, 11.001], ["Si", 3.287, 7.905, 11.03], ["Si", -0.613, 10.156, 11.062], ["Si", 0.661, 3.384, 10.996], ["Si", 4.571, 5.661, 11.008], ["Si", 0.669, 7.923, 11.01], ["Si", -3.242, 10.183, 11.046], ["Si", 4.575, 1.135, 11.047], ["Mo", 5.878, 3.38, 11.014], ["Mo", 1.973, 5.651, 11.016], ["Mo", -1.949, 7.91, 11.01], ["Mo", 1.998, 10.171, 11.039], ["Mo", 1.971, 1.128, 11.038], ["Mo", 5.775, 4.425, 28.152], ["Mo", 1.908, 6.788, 28.134], ["Mo", -2.033, 8.975, 28.198], ["Mo", 1.864, 11.23, 28.203], ["Mo", 1.892, 2.281, 28.076], ["Si", 0.626, 4.589, 28.26], ["Si", 4.515, 6.755, 28.2], ["Si", 0.585, 9.051, 28.165], ["Si", -3.343, 11.235, 28.017], ["Si", 4.468, 2.145, 28.193], ["Si", 7.052, 2.088, 28.152], ["Si", 3.217, 4.554, 28.24], ["Si", -0.781, 6.71, 28.273], ["Si", 3.235, 9.027, 28.139], ["Si", -0.738, 11.229, 28.158], ["Mo", 3.843, 3.345, 30.421], ["Mo", -0.066, 5.61, 30.432], ["Mo", 3.849, 7.862, 30.425], ["Mo", -0.069, 10.122, 30.426], ["Mo", -0.066, 1.092, 30.384], ["Si", 6.45, 3.351, 30.371], ["Si", 2.538, 5.63, 30.432], ["Si", -1.382, 7.892, 30.41], ["Si", 2.546, 10.133, 30.383], ["Si", 2.525, 1.091, 30.396], ["Si", 5.147, 1.063, 30.4], ["Si", 1.25, 3.315, 30.368], ["Si", 5.154, 5.597, 30.425], ["Si", 1.25, 7.864, 30.388], ["Si", -2.674, 10.118, 30.365], ["Mo", 1.878, 2.216, 32.669], ["Mo", 5.81, 4.474, 32.671], ["Mo", 1.89, 6.736, 32.676], ["Mo", -2.025, 8.996, 32.678], ["Mo", 1.908, 11.253, 32.67], ["Si", 4.489, 2.228, 32.672], ["Si", 0.575, 4.479, 32.676], ["Si", 4.498, 6.75, 32.679], ["Si", 0.584, 9.006, 32.67], ["Si", -3.326, 11.263, 32.666], ["Si", -0.703, 11.241, 32.67], ["Si", -0.722, 2.202, 32.653], ["Si", 3.199, 4.461, 32.679], ["Si", -0.715, 6.729, 32.685], ["Si", 3.208, 8.988, 32.671], ["N", 1.676, 8.594, 23.073], ["Ti", -0.207, 9.357, 21.287], ["Ti", -0.383, 5.778, 20.752], ["N", -1.238, 7.714, 20.614], ["N", 1.853, 0.032, 24.829], ["Ti", 3.94, 3.489, 25.95], ["N", 7.095, 0.818, 19.414], ["Ti", 1.87, 1.952, 24.7], ["Ti", -0.51, 5.677, 17.693], ["N", 3.805, 10.956, 22.269], ["N", -1.77, 9.257, 22.914], ["Ti", -3.65, 11.274, 17.767], ["Ti", 5.702, 1.906, 24.051], ["N", -0.062, 10.176, 19.156], ["N", -0.102, 9.31, 25.49], ["N", 1.588, 6.039, 21.529], ["N", 3.107, 7.762, 19.328], ["Ti", 3.692, 10.268, 20.266], ["N", 1.952, 2.146, 20.109], ["N", -2.01, 7.273, 24.821], ["Ti", 1.79, 9.114, 24.935], ["Ti", 1.886, 10.817, 22.542], ["Ti", -0.227, 7.332, 25.965], ["Ti", 4.198, 8.419, 17.706], ["Ti", -0.158, 3.488, 26.12], ["N", 3.609, 3.954, 21.607], ["N", 1.871, 7.254, 25.878], ["Ti", 2.311, 7.797, 21.238], ["Ti", 5.661, 3.893, 21.657], ["N", 3.417, 6.32, 16.814], ["N", 3.844, 5.362, 24.928], ["Ti", 3.31, 5.394, 22.784], ["Ti", 7.559, 0.124, 25.469], ["Ti", 4.866, 6.937, 20.132], ["Ti", 2.279, 0.085, 19.689], ["N", 4.415, 1.648, 18.713], ["Ti", 3.239, 2.042, 21.742], ["N", 3.872, 1.978, 24.697], ["N", 5.541, 1.729, 22.038], ["Ti", 1.584, 9.07, 18.656], ["Ti", 3.866, 9.046, 23.014], ["N", 1.783, 9.762, 20.687], ["Ti", 5.864, 5.298, 24.625], ["N", -2.157, 6.967, 17.899], ["N", -0.116, 3.62, 21.228], ["N", 0.599, 7.582, 17.882], ["Ti", -1.958, 9.356, 24.941], ["N", 1.561, 1.984, 22.734], ["Ti", 2.151, 6.2, 18.363], ["N", 5.587, 5.155, 20.023], ["Ti", 1.807, 4.189, 20.454], ["Ti", 3.952, 7.359, 25.813], ["Ti", 0.197, 3.675, 23.199], ["N", 0.599, 5.196, 19.144], ["N", 1.888, 3.323, 26.164], ["N", 2.023, 0.832, 17.74], ["Ti", 3.945, 0.044, 25.603], ["Ti", 2.817, 2.559, 18.312], ["N", -0.051, 5.356, 25.16], ["Ti", -2.136, 11.155, 22.678], ["N", 6.272, 3.863, 17.657], ["Ti", 3.876, 0.036, 17.547], ["N", 4.083, 7.213, 22.045], ["Ti", -1.894, 7.358, 22.682], ["N", -1.026, 5.464, 22.707], ["N", -2.762, 9.808, 18.92], ["N", 1.718, 4.742, 23.627], ["Ti", 1.932, 5.28, 25.551], ["Ti", 0.669, 6.444, 23.314], ["Ti", 5.144, 0.377, 20.162], ["N", 5.786, 3.856, 26.05], ["N", 3.447, 0.058, 21.526], ["N", 3.808, 9.27, 25.024], ["Ti", 0.171, 1.691, 21.104], ["Ti", 6.127, 1.982, 17.921], ["Ti", 4.759, 4.967, 18.165], ["Ti", -1.101, 8.483, 18.744], ["N", 1.8, 11.245, 24.556], ["N", -0.225, 2.085, 24.693], ["N", 3.044, 4.474, 18.866]]}, "run_times": ["r²SCAN relaxation of a bulk crystal, in our DFT code (3 atoms): 16 s on 16 vCPUs (AMD EPYC).", "r²SCAN relaxation of the bulk crystals on their common plane lattice, in our DFT code (3 atoms): 31 s on 16 vCPUs (AMD EPYC).", "melting and quenching of the film with the learned potentials PET-MAD-XS and PET-MAD (230 atoms): 2,187 s on 16 vCPUs (AMD EPYC).", "r²SCAN relaxation of the stack, in our DFT code, 3 runs (230 atoms): 63 to 143 s each on one H200.", "r²SCAN single point, in our DFT code, 23 runs (75 to 230 atoms): 30 to 259 s each on one H200.", "search for the weakest rigid cut with the learned potentials PET-MAD-XS and PET-MAD, 3 runs (230 atoms): 148 to 239 s each on 16 vCPUs (AMD EPYC, Intel Xeon).", "r²SCAN relaxation of one of the parted halves, in our DFT code, 8 runs (75 to 155 atoms): 12 to 48 s each on one H200.", "PBEsol relaxation of a bulk crystal, in our DFT code (3 atoms): 18 s on 16 vCPUs (AMD EPYC).", "PBEsol single point, in our DFT code, 7 runs (75 to 230 atoms): 18 to 66 s each on one H200.", "RPBE relaxation of a bulk crystal, in our DFT code (3 atoms): 26 s on 16 vCPUs (AMD EPYC).", "RPBE single point, in our DFT code, 7 runs (75 to 230 atoms): 18 to 60 s each on one H200.", "r²SCAN transmission in our DFT code, 4 runs (380 atoms): 160 to 1,240 s each on one H200.", "PBEsol transmission in our DFT code (380 atoms): 147 s on one H200.", "LAK transmission in our DFT code (380 atoms): 190 s on one H200."]}